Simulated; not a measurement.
{"formula": "W3MoSe8", "space_group": "P-6m2", "property": "point defect", "of": {"defect": "Se vacancy", "site": ["Se", "2h", "1/3", "2/3", 0.4369]}, "method": {"name": "r²SCAN+rVV10 supercell at one k-point, searched from several starting structures in PBEsol, corrected for its size, and set against HSE06's band edges", "program": "VASP 6.6.1, with our DFT code for the band edges and the permittivity, and pydefect 0.10.1 for the correction", "known_error": "Seven anion vacancies' levels were 0.6 eV from measured ones on average; formation energies were 0.5 eV off for Schottky and Frenkel pairs, nearly all in halides, and a like calculation of neutral oxygen vacancies was 0.8 eV off."}, "caution": "Some of these results are doubtful; see the notes after them.", "structure": {"cell": {"a": 3.301, "c": 26.27}, "sites": [["W", "1a", 0, 0, 0], ["W", "2h", "1/3", "2/3", 0.2502], ["Mo", "1b", 0, 0, 0.5], ["Se", "2g", 0, 0, 0.1868], ["Se", "2g", 0, 0, 0.3136], ["Se", "2h", "1/3", "2/3", 0.0634], ["Se", "2h", "1/3", "2/3", 0.4369]], "relaxed_in": "r²SCAN+rVV10", "starting_structure": "a calculated one from the Alexandria database"}, "values": {"host_band_gap_eV": 1.43, "stable_charges": [0, -1], "transition_levels": [{"charges": "0/-1", "above_valence_band_eV": 0.89, "below_conduction_band_eV": 0.54}], "formation_energy_with_fermi_level_at_valence_band_top_eV": {"0": 2.16, "-1": 3.04, "-2": 4.61}, "formation_energy_with_fermi_level_in_mid_gap_eV": 2.16, "growth_for_these_energies": {"favours_the_defect": "most", "chemical_potentials_from_elements_at_0_K_eV": {"Se": -0.92}, "in_equilibrium_with": ["elemental W", "solid W₂MoSe₆ from our own calculations"]}, "opposite_growth": {"chemical_potentials_from_elements_at_0_K_eV": {"Se": 0.0}, "in_equilibrium_with": ["elemental Se"], "adds_to_formation_energy_eV": 0.92}, "unpaired_electrons": {"0": 0, "-1": 1}, "capture_of_a_carrier": {"charge_before": -1, "captures": "hole", "zero_phonon_line_eV": 0.89, "relaxation_energy_eV": 0.07, "mean_phonon_energy_meV": null, "huang_rhys_factor": null, "classical_barrier_to_nonradiative_capture_eV": null, "emission_peak_if_radiative_eV": 0.82, "emission_width_at_300_K_eV": 0.14}}, "ground_state": {"method": "r²SCAN+rVV10", "program": "our DFT code", "energy_above_hull_meV_per_atom": 1, "magnetic_order": "none"}, "notes_on_the_results": {"notes": ["Charges from +2 to −2 were calculated, in a supercell of 108 atoms whose images lie 9.9 Å apart. There, at one mean-value k-point, away from Γ, VASP relaxed eleven defect structures with PBEsol, and then, with r²SCAN+rVV10, the best at each charge that the defect held. A relaxation stops, often at its first step in the second functional, once it is predicted to gain under 4 meV more in the first or 8 meV in the second, and that gain is counted. One that runs out of steps may have up to 50 meV left. The size correction (after Kumagai and Oba) uses a static permittivity taken as 6.5 to 15.0 by axis. In our DFT code's perturbation theory with r²SCAN a polar vibration is too near zero in frequency to fix the permittivity, and that vibration is taken as real and very soft. Of three sites it is on the one that is lowest at a charge of +2, by 0.12 and 0.13 eV in PBEsol. Its other charges were started only there, and on another site its levels may differ. Of the four sites that Se has, only three were calculated.", "Aligned by the mean electrostatic potential, HSE06's valence-band top lies 0.19 eV below r²SCAN+rVV10's, and its conduction-band bottom 0.20 eV above r²SCAN+rVV10's, whose gap is 1.04 eV with the supercell's settings. These values leave out spin–orbit coupling, which narrows the ground state's gap by 0.07 eV. Unless it is said below, a deep level stays put while those edges move, so its depth changes by that edge's shift.", "At a charge of 0, its 3 nearest Mo (at first 2.53 Å away) move about 0.05 Å inwards. At a charge of −1, with one unpaired electron and 74% of the atoms' spin on two Mo, its 3 nearest Mo (at first 2.53 Å away) move by under 0.05 Å on average.", "These energies put the crystal 1 meV per atom above its competing phases of other formulas, which is within the functional's error, so it is taken as level with them, which narrows the chemical potentials' range or fixes them.", "At a charge of −1 the defect can capture a hole from the valence-band top, which frees 0.89 eV. The atoms then move, by 1.3 amu^½ Å in mass-weighted distance, and give 0.07 eV to phonons, so the emission peaks at 0.82 eV. They relax too little within the cell for the phonons' energy to be told from noise, but by a classical estimate the band is 0.14 eV wide at half its height at 300 K. As it came, that energy is 24 meV, for a Huang–Rhys factor of 3.0, which is only for information. The two states' parabolas cross 2.4 eV up, which is the classical barrier to capture without light. Any error in HSE06's gap passes into these energies. With so little relaxation the barrier can't be told from noise either. In our tests in GaN, this method's emission peaks were 0.15 to 0.9 eV too low.", "At a charge of −2, where it isn't stable, the last carriers may be the band's own, which only so small a cell holds near the defect.", "The remaining notes are on the crystal's structure and ground state.", "The crystal's relaxation began in space group P3m1 with 12 atoms in the primitive cell, and ended within 0.03 Å of the higher symmetry of space group P-6m2.", "At its size, the gap in r²SCAN+rVV10 is typically 20 to 40% too narrow, by our tests, and can be under half the real one."]}, "run_times": {"this_property": ["Our DFT code, r²SCAN single point, 2 runs (12 atoms): 9 s (49 k-points) and 20 s (242 k-points) on 4 vCPUs (AMD EPYC).", "Our DFT code, r²SCAN single point with band energies, 3 runs (12 atoms): from 17 s (49 k-points, bands at 18 k-points) to 22 s (49 k-points, bands at 47 k-points) on 4 vCPUs (AMD EPYC), summing to 59 s.", "Our DFT code, HSE06 single point with band energies (12 atoms, 64 k-points, bands at 3 k-points): 82 s on 16 vCPUs (AMD EPYC).", "Our DFT code, r²SCAN DFPT Γ-point phonons, permittivity and Born charges with their ground state (12 atoms, 200 k-points, further k-points of its own for the field's response): 2.3 min on 16 vCPUs (AMD EPYC).", "pydefect, finite-size charge corrections, 12 runs: 3 to 5 s each on 4 vCPUs (AMD EPYC), summing to 40 s.", "Its runs, timed or not, include those on the perfect crystal, and any on an element, but not those behind its hull of competing phases."]}}